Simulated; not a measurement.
{"formula": "Bi2O2(SO4)", "space_group": "C2/c", "property": "point defect", "of": {"defect": "Sn on Bi's site"}, "method": {"name": "r²SCAN supercell at one k-point, searched from several starting structures in PBEsol, relaxed in VASP, given its energies by single points in our DFT code, corrected for its size, and set against HSE06's band edges", "program": "VASP 6.6.1 for the supercells' structures, with our DFT code for their energies, our DFT code for the band edges and the permittivity, and pydefect 0.10.1 for the correction", "known_error": "Twenty donors' levels were 0.15 eV from measured ones on average, but the seven deeper than 0.1 eV were 0.4 off and the worst 1.4; formation energies were 0.5 eV off for Schottky and Frenkel pairs, nearly all in halides, and a like calculation of neutral oxygen vacancies was 0.8 eV off. All those tests but the oxygen vacancies' had VASP's energies for the supercells, and not our DFT code's. The cells weren't relaxed again in our DFT code, which would usually change the energies only slightly. A capture's relaxation and emission peak are more sensitive to that."}, "notes": ["Charges from +1 to −1 were calculated, in a supercell of 90 atoms whose images lie 9.5 Å apart. There, at one mean-value k-point, away from Γ, VASP relaxed seven defect structures with PBEsol, and then, with r²SCAN, the best at each charge that the defect held. A relaxation stops, often at its first step in the second functional, once it is predicted to gain under 4 meV more in the first or 8 meV in the second, and that gain is counted. One that runs out of steps may have up to 50 meV left. The size correction (after Kumagai and Oba) uses a static permittivity of 23 to 59 by axis.", "Only the nearest neighbours are listed, so longer bonds may be left out. In such a compound of Bi, HSE06's gap may be too wide as well as too narrow, and the levels' depths err with it. The edges' error also passes into the formation energies of charged states, and of those with a shallow or localised carrier.", "The remaining notes are on the crystal's structure and ground state.", "With spin–orbit coupling a gap in r²SCAN is usually too narrow, so it needn't be nearer the real one than the gap without."], "caution": "Some of these results are doubtful; see the notes after them.", "values": {"host_band_gap_eV": 4.04, "stable_charges": [1, -1], "transition_levels": [{"charges": "+1/-1", "above_valence_band_eV": 2.3, "below_conduction_band_eV": 1.74}], "formation_energy_with_fermi_level_at_valence_band_top_eV": {"+1": -0.9, "0": 1.83, "-1": 3.69}, "formation_energy_with_fermi_level_in_mid_gap_eV": 1.12, "growth_for_these_energies": {"favours_the_defect": "most", "chemical_potentials_from_elements_at_0_K_eV": {"Sn": -1.76, "Bi": -0.79}, "in_equilibrium_with": ["solid Bi₂O(SO₄)₂", "solid Bi₂S₃ from the Materials Project", "solid SnO₂ from the Materials Project"]}, "capture_of_a_carrier": {"charge_before": 0, "captures": "electron", "zero_phonon_line_eV": 2.17, "relaxation_energy_eV": 1.26, "mean_phonon_energy_meV": 52, "huang_rhys_factor": 24.3, "classical_barrier_to_nonradiative_capture_eV": 0.17, "emission_peak_if_radiative_eV": 0.92, "emission_width_at_300_K_eV": 0.69}}, "structure": {"cell": {"a": 14.227, "b": 4.229, "c": 8.191, "beta": 106.66}, "sites": [["Bi", "8f", 0.1678, -0.0115, 0.0833], ["S", "4e", 0, 0.4499, 0.25], ["O", "8f", 0.0084, 0.246, 0.4006], ["O", "8f", 0.09, 0.3561, 0.7826], ["O", "8f", 0.248, 0.4735, 0.622]], "relaxed_in": "r²SCAN", "starting_structure": "a calculated one from the Open Quantum Materials Database"}, "ground_state": {"method": "r²SCAN", "program": "our DFT code", "energy_above_hull_meV_per_atom": 0, "magnetic_order": "none"}, "notes_on_the_results": {"notes": ["Aligned by the mean electrostatic potential, HSE06's valence-band top lies 0.52 eV below r²SCAN's, and its conduction-band bottom 0.19 eV above r²SCAN's, whose gap is 3.32 eV with the supercell's settings. These values leave out spin–orbit coupling, which narrows the ground state's gap by 0.65 eV. Unless it is said below, a deep level stays put while those edges move, so its depth changes by that edge's shift.", "The formation energies and levels are from single points in our DFT code with r²SCAN, at the same k-point, on the structures that VASP relaxed: the perfect cell's and the defect's at charges of +1, 0 and −1. The elements' energies are our DFT code's too, as the chemical potentials are. The structures, the spins, the orbitals that decide which states count and the relaxation that follows a capture are VASP's. So are r²SCAN's own gap and band edges above.", "The level (+1/−1) takes more than one electron at once (negative U), and there the charge 0 lies 0.43 eV higher.", "At a charge of −1, it has 5 O at 2.24 to 2.67 Å, where Bi had 6 O at 2.24 to 2.65 Å (of which 1 O is now 2.76 Å away). At a charge of +1, it has 6 O at 2.11 to 2.18 Å, where Bi had 6 O at 2.24 to 2.65 Å (of which 1 O is now 2.91 Å away), and 2 O atoms have moved 0.7 to 0.8 Å towards the defect's site.", "At a charge of 0 the defect can capture an electron from the conduction-band bottom, which frees 2.17 eV. The atoms then move, by 3.8 amu^½ Å in mass-weighted distance, and give 1.26 eV to phonons, so the emission peaks at 0.92 eV. Of that relaxation, 0.32 eV is the correction for the cell's size, mostly for the ions' polarisation beyond it. The motion and its forces are only those within the cell. By the forces that set off that motion, the phonons' mean energy is 52 meV, and so the Huang–Rhys factor is 24. That makes the band 0.60 eV wide at half its height in the cold, and 0.69 eV at 300 K. The two states' parabolas cross 0.17 eV up, which is the classical barrier to capture without light. Any error in HSE06's gap passes into these energies. This capture is at the level (0/−1), 1.86 eV above the valence-band top and 2.17 eV below the conduction-band bottom. That isn't among the levels above, since the state at a charge of 0 misses being stable by 0.43 eV where it comes nearest. In that state, with one unpaired electron and 45% of the atoms' spin on one Sn, it has 6 O at 2.13 to 2.76 Å, where Bi had 6 O at 2.24 to 2.65 Å. Stiff modes rule the phonons' mean energy, so the Huang–Rhys factor is a lower bound. In our tests in GaN, this method's emission peaks were 0.15 to 0.9 eV too low.", "O₂ is taken as no richer than at 1000 K and 1 bar, and all else is at 0 K. With the Fermi level less than 0.90 eV above the valence-band top, or less than 0.34 eV below the conduction-band bottom, its energy is below zero, so it would form until it had pushed the Fermi level back.", "The remaining notes are on the crystal's structure and ground state.", "Without spin–orbit coupling, a wide gap in r²SCAN of an oxide of Bi is typically within about 10% of the measured edge of absorption."]}, "run_times": {"this_property": ["Our DFT code, r²SCAN single point, 5 runs: from 14 s (18 atoms, 36 k-points) to 2.3 min (90 atoms, 1 k-point, spin-polarised) on 4 vCPUs (Intel Xeon), summing to 7.4 min.", "Our DFT code, HSE06 single point with band energies (18 atoms, 25 k-points, bands at 5 k-points): 57 s on 16 vCPUs (AMD EPYC).", "Our DFT code, r²SCAN single point with band energies (18 atoms, 80 k-points, bands at 4 k-points): 14 s on 4 vCPUs (AMD EPYC).", "Our DFT code, r²SCAN DFPT Γ-point phonons, permittivity and Born charges with their ground state (18 atoms, 36 k-points, further k-points of its own for the field's response): 30 s on 16 vCPUs (AMD EPYC).", "Our DFT code, r²SCAN DFPT Γ-point phonons with their ground state (18 atoms, 144 k-points): 60 s on 16 vCPUs (AMD EPYC).", "pydefect, finite-size charge corrections, 8 runs: 2 to 4 s each on 4 vCPUs, summing to 19 s.", "Its runs, timed or not, include those on the perfect crystal, and any on an element, but not those behind its hull of competing phases."]}}